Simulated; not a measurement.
{"step": "Ir(C2H4)2(acac)* → Ir(CH3C(O)CC(CH3)O)(C2H4)2* + H*", "covered_by": "Si*, 4 in the cell, or 2.2 a nm²", "abbreviations": {"acac": "acetylacetonate, C5H7O2"}, "face": "Ir(211)", "about": "Part of a network of reactions for the thermal atomic layer deposition of Ir on itself. The slab was cut from the crystal at rev-vdW-DF2's lattice (a = 3.859 Å), and is 8.5 Å thick, with its lowest 50% of atoms held. It has (111) terraces three atoms wide, between (100) steps. In rev-vdW-DF2's tests of this slab with Cl, CO and an adatom, a finer k-mesh than the energies' moved an energy of adsorption by up to 0.008 eV (0.4%), a wider cell (where the site was the same) by 0.009 eV (0.5%), and more held layers by 0.02 eV (1.2%), where the percentages are of those energies' mean size.", "method": "Plane-wave PAW DFT in our DFT code. rev-vdW-DF2 made the structures and vibrations, from starts that learned potentials proposed, and r²SCAN+rVV10, optB88-vdW and RPBE are single points on those structures. optB88-vdW is close kin to rev-vdW-DF2, so their agreement shows little. RPBE has no dispersion, so it binds large fragments too weakly, to the slab and to each other. A star marks what is adsorbed. Energies are electronic, with no zero-point energy unless they say so. PET-MAD ran with D3 dispersion. The slab is Ir120, with its lowest 60 atoms held, in a cell of 1.82 nm² by 27.5 Å, with a dipole correction. Its k-mesh is 2×2 shifted for structures and 2×2 shifted for energies, which are extrapolated from a Gaussian smearing of 0.2 eV. Each energy had a search for lower electronic states. rev-vdW-DF2's also tested for a magnet, and the other methods have spin only where it found one. In a bond or a structure the slab's atoms are marked (s) and the layer's (l), and z is from the slab's highest atom under the layer alone. Atoms count as bonded within 1.22 times the sum of their covalent radii plus 0.1 Å, and hollows of different stacking aren't told apart. Wavenumbers are with the slab held still, so by the reduced mass the stretch of a bond to one of its atoms is too low, by up to about half where that atom is much the lighter. The layer is held still too, so the stretch of a heavy atom's bond to one of its light atoms can be several times too low. The layer serves as the surface. Its atoms stay near their places in the lowest arrangement found in which all touch the slab, and none of the slab's moves by over about 1.8 Å. Each energy is taken against that layer alone. Whatever the equation names is added to the whole layer. Whether such a layer would form, or last at a process's temperature, isn't tested here. Each reactant and product is at its lowest found, in a cell of its own with the whole layer.", "the_layer_alone_in_rev-vdW-DF2": {"copies_by_their_bonds": {"Si to 5 Ir": 4}}, "search": "The learned potential PET-MAD began 18 scans and 40 guesses with the bonds half made, and refined the lowest. DFT tried 2 of its lowest paths, and a lower one may exist. Moves between sites are taken to be faster than the step.", "known_errors": ["Against 15 barriers of small molecules on Ru, Rh, Ir and NiAl, derived from measurements (three are those of functionals that match molecular beams, one of them RPBE), the mean absolute error was 0.41 eV (46% of the mean size) in rev-vdW-DF2, 0.50 (55%) in r²SCAN+rVV10, 0.35 (39%) in optB88-vdW and 0.16 (18%) in RPBE. On average rev-vdW-DF2 put the 7 from the gas 0.56 eV (77%) too low, the 5 splittings on the surface 0.29 eV (31%) too low and the 3 recombinations 0.28 eV (22%) too high. In rev-vdW-DF2, 29 differences between them of over 0.2 eV (0.87 on average) were 58% off, and 86% had the right sign. So rev-vdW-DF2 missed our pass mark (0.2 eV and 25%, with differences under 50% off and 85% right in sign). RPBE met it. Trends between faces are barely tested. No measured case had a halogen, a precursor or a large ligand, or was on Mo or a silicide.", "In all 26 whole reactions that were checked against tabulated enthalpies (of metal halides, carbonyls and RuO₄), all four methods put the way from the gaseous precursor to the film too far uphill, by a mean 1.6 to 1.9 eV a molecule (47% to 57% of the mean size). Their spread doesn't show this error, and how it's shared among the steps is unknown.", "That check is of clean faces. Among spectators only two values were checked, water's binding among O on Ru and CO's barrier to burning among O on Rh (with 0.44 of a layer, against the measured 0.5), and the mean absolute error was 0.18 eV (20% of the mean size) in rev-vdW-DF2, 0.33 (37%) in r²SCAN+rVV10, 0.18 (21%) in optB88-vdW and 0.27 (30%) in RPBE. These are too few for a pass.", "A lower arrangement may exist. A fragment that is no step's reactant has seldom had such a start.", "Of 161 random states and tops on covered faces, a search twice as long from another seed found one lower by over 0.1 eV for 29 (18%), by 1.12 eV at most, and only a higher one for 25. It found one for 1 of the 2 that had none.", "In 14 random cases with no spin in the narrower cells, VASP's r²SCAN+rVV10 gave the saddles' heights over their two ends within 0.008 eV of this program's on average (1.0% of their mean size), and 0.04 eV at worst."], "outcome": "The top is a saddle that was converged on DFT's forces, with a negative curvature along its mode. DFT relaxations from its two sides gave the structures before and after it. Those could stop at 0.05 eV/Å, so either may be a shelf and no true minimum.", "top_above_the_reactants_eV": {"covered": {"rev-vdW-DF2": 0.61, "r²SCAN+rVV10": 0.54, "optB88-vdW": 0.79, "RPBE": 1.01, "range": "0.47 eV, 64% of their mean size (0.25 eV without RPBE)"}}, "top_above_the_free_molecule_eV": {"covered": {"rev-vdW-DF2": -3.02, "r²SCAN+rVV10": -3.79, "optB88-vdW": -2.83, "RPBE": 0.16, "range": "3.95 eV, 161% of their mean size (0.96 eV without RPBE)", "signs": "differ, but only by RPBE's"}, "clean": {"rev-vdW-DF2": -2.37, "r²SCAN+rVV10": -2.98, "optB88-vdW": -2.3, "RPBE": 0.11}}, "rise_of_the_top_from_the_clean_face_eV": {"rev-vdW-DF2": -0.65, "r²SCAN+rVV10": -0.8, "optB88-vdW": -0.53, "RPBE": 0.05, "range": "0.85 eV, 167% of their mean size (0.27 eV without RPBE)", "signs": "differ, but only by RPBE's"}, "rates": {"about": "By transition-state theory, at kT/h over the highest in free energy of the top and the two sides, with no tunnelling, diffusion or count of equivalent paths. Where two fragments meet, a constant is per site, and is to be multiplied by both coverages. The adsorbate's atoms vibrate harmonically on a rigid slab, with imaginary modes and those under 50 cm⁻¹ raised to that, which understates the entropy of what is loosely bound. They leave out the layer's own vibrations and the entropy of its arrangements. The products apart have no energy here, so no rise to them is counted.", "°C": [200, 300, 400], "forward": {"rev-vdW-DF2_zero_point_change_to_the_top_eV": -0.16, "rev-vdW-DF2_prefactor_over_the_top_at_300_°C_per_s": "6.0e+12", "log10_rate_constant_per_s": {"rev-vdW-DF2": [7.9, 8.8, 9.5], "r²SCAN+rVV10": [8.6, 9.4, 10.0], "optB88-vdW": [6.0, 7.2, 8.1], "RPBE": [3.7, 5.3, 6.5], "range": [4.9, 4.1, 3.5], "range_without_RPBE": [2.6, 2.2, 1.9]}}, "from_the_gas": {"about": "Of an ideal gas that is trapped at every collision, and then either leaves or takes this step, on 15 sites a nm².", "collisions_per_site_and_s_at_10_Pa": [4300.0, 3900.0, 3600.0], "log10_chance_per_collision": {"rev-vdW-DF2": [0.0, 0.0, 0.0], "r²SCAN+rVV10": [0.0, 0.0, 0.0], "optB88-vdW": [0.0, 0.0, 0.0], "RPBE": [-7.4, -7.3, -7.2], "range": [7.4, 7.3, 7.2], "range_without_RPBE": [0.0, 0.0, 0.0]}}}, "in_rev-vdW-DF2": {"apart": {"Ir(C2H4)2(acac)*": "Ir to 1 Ir and 1 Si; C to 1 Ir (×3); O to 1 Ir"}, "along_the_path": {"before": {"eV_against_the_top_on_the_structures_mesh": -0.1, "parting_C20–H21_Å": 1.18, "bonded": "Ir to 3 Ir; C to 1 Ir (×2); O to 1 Si; C to 2 Ir; H to 1 Ir"}, "top": {"eV_against_the_top_on_the_structures_mesh": 0.0, "parting_C20–H21_Å": 1.46, "bonded": "Ir to 4 Ir; C to 1 Ir (×2); O to 1 Si; C to 2 Ir; H to 1 Ir"}, "after": {"eV_against_the_top_on_the_structures_mesh": -0.85, "parting_C20–H21_Å": 2.9, "bonded": "Ir to 4 Ir; C to 1 Ir (×2); O to 1 Si; C to 2 Ir; H to 2 Ir"}}, "at_the_top": {"bonds_to_the_slab_Å": {"Ir1–Ir(s)": [2.55, 2.73, 2.95, 3.01], "C8–Ir(s)": [2.13], "C18–Ir(s)": [2.11], "O19–Si(l)": [1.66], "C20–Ir(s)": [2.19, 2.2], "H21–Ir(s)": [1.67]}, "own_bonds_Å": {"Ir1–C2": 2.18, "Ir1–C5": 2.13, "C2–C5": 1.42, "Ir1–C11": 2.2, "C8–C11": 1.48, "C14–C18": 1.52, "C18–O19": 1.43, "C18–C20": 1.56, "C20–C22": 1.49, "C22–C23": 1.5, "Ir1–O27": 2.31, "C22–O27": 1.25}, "bader_charge_e": -0.91, "bader_charges_e": {"Ir1": 0.39, "C2": -0.11, "C5": -0.07, "C8": -0.1, "C11": -0.09, "C14": 0.02, "C18": 0.38, "O19": -1.31, "C20": -0.21, "C22": 0.88, "C23": -0.01, "O27": -1.07}, "work_function_eV": {"the_layer_alone": 5.41, "with_it": 4.63}, "wavenumbers_cm-1": "740i 41 58 69 103 113 124 136 146 151 174 178 192 205 216 250 266 279 299 312 384 399 415 428 477 482 525 535 602 639 643 696 722 736 780 784 816 866 879 900 943 961 988 989 1003 1014 1016 1043 1059 1075 1098 1178 1197 1203 1214 1327 1333 1377 1381 1391 1395 1406 1414 1420 1442 1537 1948 2795 2917 2920 2952 2957 2962 2976 2997 3011 3011 3043 3053 3085 3107", "structure_Å": "Ir1 0.00 0.00 1.21; C2 0.73 1.94 1.87; H3 0.57 2.74 1.13; H4 1.73 1.91 2.29; C5 -0.39 1.54 2.64; H6 -0.23 1.16 3.65; H7 -1.36 2.00 2.46; C8 -1.99 -2.20 2.19; H9 -1.60 -3.12 2.64; H10 -3.09 -2.18 2.27; C11 -1.32 -0.97 2.68; H12 -0.57 -1.15 3.46; H13 -2.05 -0.21 3.00; C14 3.71 -3.47 2.34; H15 4.80 -3.36 2.15; H16 3.53 -3.17 3.39; H17 3.45 -4.53 2.24; C18 2.85 -2.64 1.40; O19 1.51 -2.93 1.80; C20 3.21 -1.13 1.34; H21 4.62 -1.22 1.69; C22 2.77 -0.42 2.58; C23 3.77 0.17 3.53; H24 4.47 -0.60 3.88; H25 3.25 0.62 4.38; H26 4.37 0.93 3.00; O27 1.56 -0.41 2.86; Ir(s) 0.13 0.83 -1.39; Ir(s) 2.51 -0.08 -0.45; Ir(s) -2.18 0.41 -0.05; Ir(s) -1.57 -2.24 0.11; Ir(s) 3.16 -2.79 -0.69; Si(l) 0.52 -3.30 0.51; Ir(s) 5.01 -0.94 0.09"}}, "notes": ["The two faces' tops are bound in unlike ways, so their difference includes a change of path."], "doubts": ["Some of these results are doubtful; see the notes after them."], "notes_on_the_results": {"doubts": ["In rev-vdW-DF2 1 of 4 starts of Ir(C2H4)2(acac)* didn't stay as they were. The lowest of those became Ir(CH2CH)(C2H4)(acac)* + H*, 0.81 eV below the given state, which may be short-lived."]}, "run_times": ["a search for a fragment's layers with the learned potential PET-MAD (163 atoms): 6,478 s on 16 vCPUs (Intel Xeon).", "anneals by molecular dynamics, and relaxations with a learned potential, and not DFT (124 atoms): 104 s on one shared H100.", "relaxations with a learned potential, and not DFT (124 atoms): 1 s on one shared H100.", "rev-vdW-DF2 relaxation of a slab in our DFT code, 4 runs (124 atoms): 180 to 210 s each on 16 vCPUs (AMD EPYC, Intel Xeon).", "rev-vdW-DF2 single point on a slab in our DFT code, with a search for lower electronic states, 4 runs (124 to 151 atoms): 116 to 836 s each on 16 vCPUs (AMD EPYC, Intel Xeon).", "a search for a fragment's poses with the learned potential PET-MAD (151 atoms): 2,718 s on 16 vCPUs (Intel Xeon).", "a search for a step's saddles with the learned potential PET-MAD (151 atoms): 1,514 s on 16 vCPUs (AMD EPYC).", "rev-vdW-DF2 search for a saddle and its ends in our DFT code, with the learned potential PET-MAD choosing the steps (151 atoms): 8,400 s on 16 vCPUs (Intel Xeon).", "r²SCAN+rVV10 single point on a slab in our DFT code, with a search for lower electronic states, 2 runs (124 to 151 atoms): 437 to 532 s each on 16 vCPUs (Intel Xeon).", "optB88-vdW single point on a slab in our DFT code, with a search for lower electronic states, 2 runs (124 to 151 atoms): 128 to 311 s each on 16 vCPUs (Intel Xeon).", "RPBE single point on a slab in our DFT code, with a search for lower electronic states, 2 runs (124 to 151 atoms): 52 to 90 s each on 16 vCPUs (AMD EPYC).", "rev-vdW-DF2 force constants of an adsorbate by finite differences in our DFT code, 5 runs (151 atoms): 1,617 to 3,278 s each on 16 vCPUs (AMD EPYC, Intel Xeon)."]}